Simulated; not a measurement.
{"formula": "Rb2MoBr6", "space_group": "Fm-3m", "property": "band gap", "method": {"name": "HSE06, without phonons or spin–orbit coupling", "program": "dft", "known_error": "In our one test on a magnet of a 4d or 5d metal HSE06's gap was about 2 eV wider than the measured one, and in 44 magnetic insulators of 3d metals it missed by 0.7 eV on average."}, "notes": ["The least direct gap is taken within one spin.", "An atomic sphere holds only a third to three quarters of a 4d or 5d ion's spin.", "The remaining notes are on the crystal's structure and ground state.", "r²SCAN+U+rVV10 can choose the wrong magnetic order, or give one to a crystal that really has none."], "caution": "Some of these results are doubtful; see the notes after them.", "values": {"band_gap_eV": 1.03, "gap_type": "indirect", "valence_top_at": "X", "conduction_bottom_at": "Γ", "least_direct_gap_eV": 1.44, "least_direct_gap_at": "X", "sizes_of_the_largest_moments_within_atomic_spheres_μB": {"Mo": 1.51}}, "structure": {"cell": {"a": 10.456}, "sites": [["Rb", "8c", 0.25, 0.25, 0.25], ["Mo", "4a", 0, 0, 0], ["Br", "24e", 0.2443, 0, 0]], "relaxed_in": "r²SCAN+U+rVV10 (U = 2.7 eV on Mo)", "starting_structure": "a calculated one from the Materials Project"}, "ground_state": {"method": "r²SCAN+U+rVV10", "program": "dft", "energy_above_hull_meV_per_atom": 3, "band_gap_eV": 0.74, "magnetic_order": "ferromagnetic", "kind_of_order_is_decided_in_this_method": false}, "notes_on_the_results": {"notes": ["Those differ slightly, which adds to the error of any difference between the runs, and can by itself fail a check.", "Both edges belong to the majority spin.", "The remaining notes are on the crystal's structure and ground state.", "The magnetic order is undecided, since the lowest states are too close to rank with confidence. The spins lie 7.4 Å or more apart and hardly couple, so they would be paramagnetic at all but the lowest temperatures.", "The gap depends on the order: in r²SCAN+U+rVV10 and on the same k-points, another state, with opposed spins and no net moment, has a gap that is 0.25 eV wider.", "The gap in r²SCAN+U+rVV10 may be too narrow, but a U on Mo or W can also open a gap in a crystal that is really a metal."]}, "run_times": {"this_property": ["HSE06 single point with band energies, 2 runs (9 atoms, 3×3×3 k-mesh, bands at 3 k-points, spin-polarised): 11 to 28 s each on 16 vCPUs.", "PBEsol+U single point, 3 runs (9 atoms, 2×2×2 k-mesh, spin-polarised): 6 to 8 s each on 4 vCPUs (Intel Xeon), summing to 22 s.", "PBEsol+U search for the lowest filling of the orbitals (9 atoms, 2×2×2 k-mesh, spin-polarised, light settings): 9 s on 4 vCPUs (Intel Xeon).", "PBEsol+U single point, 2 runs (9 atoms, 2×2×2 k-mesh, spin-polarised): 11 to 40 s each on 4 vCPUs (Intel Xeon).", "Together these used 16 vCPU-minutes."]}}